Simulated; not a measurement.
{"step": "CH3CH(CH3)C(CH3)CH3* → CH3C(CH3)C(CH3)CH3* + H*", "face": "Ru(10-11)", "about": "Part of a network of reactions for the thermal atomic layer deposition of Ru on itself. The slab was cut from the crystal at rev-vdW-DF2's lattice (a = 2.711, c = 4.276 Å), and is 6.5 Å thick, with its lowest 50% of atoms held. In rev-vdW-DF2 its surface energy is 10% above that of the lowest face that was tried, (0001). In rev-vdW-DF2's tests of this slab with Cl, CO and an adatom, a finer k-mesh than the energies' moved an energy of adsorption by up to 0.02 eV (1.0%), a wider cell (where the site was the same) by 0.008 eV (0.4%), and more held layers by 0.09 eV (4.8%), where the percentages are of those energies' mean size.", "method": "Plane-wave PAW DFT in our DFT code. rev-vdW-DF2 made the structures and vibrations, from starts that learned potentials proposed, and r²SCAN+rVV10, optB88-vdW and RPBE are single points on those structures. optB88-vdW is close kin to rev-vdW-DF2, so their agreement shows little, and RPBE has no dispersion, so it binds large fragments too weakly. A star marks what is adsorbed. Each fragment is alone in its cell on a clean face, where a film that grows is crowded and rough. Energies are electronic, with no zero-point energy unless they say so. The slab is Ru56, with its lowest 28 atoms held, in a cell of 0.93 nm² by 25 Å, with a dipole correction. Its k-mesh is 2×2 shifted for structures and 3×3 for energies, which are extrapolated from a Gaussian smearing of 0.2 eV. Each energy had a search for lower electronic states. rev-vdW-DF2's also tested for a magnet, and the other methods have spin only where it found one. Wavenumbers are with the slab held still, so by the reduced mass the stretch of a bond to one of its atoms is too low, by up to about half where that atom is much the lighter. Reactants and products are each at their lowest found, and apart, from runs that aren't among those timed here. Atoms count as bonded within 1.22 times the sum of their covalent radii plus 0.1 Å, and hollows of different stacking aren't told apart.", "search": "The learned potential PET-MAD began 18 scans and 40 guesses with the bonds half made, and refined the lowest, which it also tried at 24 other places. Another learned potential climbed from 32 copies of the lowest tops. DFT tried 3 of the lowest paths, and a lower one may exist. Moves between sites and conformers are taken to be faster than the step. One calculator jumped between all these structures, which is the likely cause of any warning on its trajectory's energy.", "known_errors": ["Against 15 barriers of small molecules on Ru, Rh, Ir and NiAl, derived from measurements (three are those of functionals that match molecular beams, one of them RPBE), the mean absolute error was 0.41 eV (46% of the mean size) in rev-vdW-DF2, 0.50 (55%) in r²SCAN+rVV10, 0.35 (39%) in optB88-vdW and 0.16 (18%) in RPBE. On average rev-vdW-DF2 put the 7 from the gas 0.56 eV (77%) too low, the 5 splittings on the surface 0.29 eV (31%) too low and the 3 recombinations 0.28 eV (22%) too high. In rev-vdW-DF2, 29 differences between them of over 0.2 eV (0.87 on average) were 58% off, and 86% had the right sign. So rev-vdW-DF2 missed our pass mark (0.2 eV and 25%, with differences under 50% off and 85% right in sign). RPBE met it. Trends between faces are barely tested. No measured case had a halogen, a precursor or a large ligand, or was on Mo or a silicide.", "A random 162 steps were searched again on PET-MAD alone, about three times as hard and from another seed. In rev-vdW-DF2 its top was over 0.1 eV lower (about 14% of a typical barrier) in 24, and that much higher in 11. Only 10 of the lower ones were converged saddles that lead to the products, and those were at most 0.5 eV lower.", "As a test of the program alone, VASP made r²SCAN+rVV10 single points on the same structures for 1099 steps of smaller fragments without spin. Its barriers differed from our DFT code's by a mean 0.004 eV (0.6% of their mean size), and by at most 0.03."], "outcome": "The top is a saddle that was converged on DFT's forces, with a negative curvature along its mode. DFT relaxations from its two sides gave the structures before and after it. Those could stop at 0.05 eV/Å, so either may be a shelf and no true minimum.", "top_above_the_reactants_eV": {"rev-vdW-DF2": 0.01, "r²SCAN+rVV10": 0.01, "optB88-vdW": 0.02, "RPBE": 0.03, "range": "0.02 eV, of values near zero (0.01 eV without RPBE)"}, "reaction_energy_eV": {"rev-vdW-DF2": -0.64, "r²SCAN+rVV10": -0.74, "optB88-vdW": -0.6, "RPBE": -0.49, "range": "0.25 eV, 40% of their mean size (0.14 eV without RPBE)", "signs": "agree"}, "rates": {"about": "By transition-state theory, at kT/h over the highest in free energy of the top and the two sides, with no tunnelling, diffusion or count of equivalent paths. Where two fragments meet, a constant is per site, and is to be multiplied by both coverages. The adsorbate's atoms vibrate harmonically on a rigid slab, with imaginary modes and those under 50 cm⁻¹ raised to that, which understates the entropy of what is loosely bound.", "°C": [200, 300, 400], "forward": "In every method its free energy only falls, so it's at the theory's ceiling of kT/h, about 1e13 per s.", "backward": {"rev-vdW-DF2_zero_point_change_to_the_top_eV": 0.03, "rev-vdW-DF2_prefactor_over_the_top_at_300_°C_per_s": "9.3e+12", "log10_rate_constant_per_s": {"rev-vdW-DF2": [5.2, 6.6, 7.6], "r²SCAN+rVV10": [4.2, 5.8, 6.9], "optB88-vdW": [5.7, 7.0, 8.0], "RPBE": [6.8, 7.9, 8.7], "range": [2.6, 2.1, 1.8], "range_without_RPBE": [1.5, 1.2, 1.1]}}}, "in_rev-vdW-DF2": {"apart": {"CH3CH(CH3)C(CH3)CH3*": "C to 1 Ru (×2); H to 1 Ru", "CH3C(CH3)C(CH3)CH3*": "C to 1 Ru (×2)", "H*": "H to 3 Ru"}, "along_the_path": {"before": {"eV_against_the_top_on_the_structures_mesh": -0.01, "parting_C10–H11_Å": 1.3, "bonded": "C to 1 Ru (×2); H to 1 Ru"}, "top": {"eV_against_the_top_on_the_structures_mesh": 0.0, "parting_C10–H11_Å": 1.45, "bonded": "C to 1 Ru (×2); H to 1 Ru"}, "after": {"eV_against_the_top_on_the_structures_mesh": -0.38, "parting_C10–H11_Å": 2.52, "bonded": "C to 1 Ru (×2); H to 2 Ru"}}, "at_the_top": {"bonds_to_the_slab_Å": {"C5–Ru(s)": [2.2], "C10–Ru(s)": [2.36], "H11–Ru(s)": [1.75]}, "own_bonds_Å": {"C1–C5": 1.52, "C5–C6": 1.52, "C5–C10": 1.47, "C10–C12": 1.52, "C10–C16": 1.53}, "bader_charge_e": -0.14, "bader_charges_e": {"C1": -0.0, "C5": -0.09, "C6": 0.01, "C10": -0.05, "C12": 0.01, "C16": 0.02}, "work_function_eV": {"clean": 5.2, "with_it": 4.04}, "d_band_centre_of_the_bonded_atoms_when_clean_eV": -1.37, "largest_move_of_a_slab_atom_Å": 0.23, "wavenumbers_cm-1": "412i 49 56 80 154 185 195 225 240 253 276 304 344 391 406 429 455 554 677 719 856 902 916 965 966 986 1029 1057 1099 1132 1200 1311 1328 1338 1349 1365 1381 1399 1408 1418 1426 1430 1440 1456 1589 2718 2834 2863 2878 2917 2930 2947 2982 2989 2991 2993 3028", "structure_Å": "C1 0.00 0.00 2.69; H2 -0.98 -0.46 2.47; H3 0.80 -0.60 2.19; H4 0.20 -0.14 3.77; C5 0.01 1.47 2.31; C6 -1.25 2.16 2.82; H7 -1.24 2.21 3.92; H8 -1.37 3.19 2.44; H9 -2.14 1.59 2.52; C10 1.29 2.18 2.45; H11 1.98 2.31 1.19; C12 1.26 3.64 2.87; H13 0.48 4.24 2.35; H14 1.02 3.71 3.95; H15 2.23 4.12 2.70; C16 2.44 1.44 3.12; H17 2.22 1.34 4.20; H18 2.62 0.45 2.70; H19 3.38 2.02 3.02; Ru(s) 0.60 1.84 0.22"}}, "run_times": ["a search for a fragment's poses with the learned potential PET-MAD (75 atoms): 548 s on 16 vCPUs (AMD EPYC).", "a search for a step's saddles with the learned potential PET-MAD (75 atoms): 892 s on 16 vCPUs (AMD EPYC).", "rev-vdW-DF2 search for a saddle and its ends in our DFT code, with the learned potential PET-MAD choosing the steps, 2 runs (75 atoms): 565 to 715 s each on 16 vCPUs (AMD EPYC, Intel Xeon).", "rev-vdW-DF2 relaxation of a slab in our DFT code (56 atoms): 27 s on 16 vCPUs (AMD EPYC).", "rev-vdW-DF2 single point on a slab in our DFT code, with a search for lower electronic states, 3 runs (56 to 75 atoms): 19 to 386 s each on 16 vCPUs (AMD EPYC).", "r²SCAN+rVV10 single point on a slab in our DFT code, with a search for lower electronic states, 2 runs (56 to 75 atoms): 107 to 227 s each on 16 vCPUs (AMD EPYC).", "optB88-vdW single point on a slab in our DFT code, with a search for lower electronic states, 2 runs (56 to 75 atoms): 47 to 68 s each on 16 vCPUs (AMD EPYC, Intel Xeon).", "RPBE single point on a slab in our DFT code, with a search for lower electronic states, 2 runs (56 to 75 atoms): 29 to 39 s each on 16 vCPUs (AMD EPYC).", "searches for saddles and their ends with a learned potential, and not DFT (75 atoms): 19 s on one shared H100.", "rev-vdW-DF2 force constants of an adsorbate by finite differences in our DFT code, 4 runs (75 atoms): 359 to 480 s each on 16 vCPUs (AMD EPYC, Intel Xeon)."]}